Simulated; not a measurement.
{"formula": "MnAlSi", "space_group": "I4mm", "property": "large polarons", "method": {"name": "r²SCAN, by Fröhlich's model and Feynman's solution of it, from the band masses, the Born charges and the vibrations at Γ", "program": "dft", "known_error": "In our tests on six simple semiconductors and halides, the electrons' coupling lay within 20% of the value that follows from measurements in five (listed by Devreese, arXiv:cond-mat/0004497) and was half of it in CuCl (whose measured phonon we took from memory), and holes, edges of d or f bands and compounds of Pb, Bi or Po weren't tested."}, "notes": ["Masses are in electron masses, at the polar phonons' energy from each band edge, and α is the Fröhlich coupling. The model leaves out short-range forces, which can trap a carrier whatever its α.", "Here k is in the reciprocal vectors of the cell that is given.", "The remaining notes are on the crystal's structure and ground state.", "In an intermetallic compound, boride, carbide or silicide of a transition metal, the gap in r²SCAN can be too wide as well as too narrow."], "caution": "Some of these results are doubtful; see the notes after them.", "values": {"electron_frohlich_coupling": null, "electron_polaron_binding_meV": null, "electron_polaron_mass_m_e": null, "hole_frohlich_coupling": 0.529, "hole_polaron_binding_meV": 31, "hole_polaron_mass_m_e": 1.4, "mean_longitudinal_polar_phonon_meV": 58}, "structure": {"cell": {"a": 2.998, "c": 7.924}, "sites": [["Mn", "2a", 0, 0, 0], ["Al", "2a", 0, 0, 0.3272], ["Si", "2a", 0, 0, 0.6419]], "relaxed_in": "r²SCAN", "starting_structure": "a calculated one from the Alexandria database"}, "ground_state": {"method": "r²SCAN", "program": "dft", "energy_above_hull_meV_per_atom": 29, "magnetic_order": "none"}, "notes_on_the_results": {"notes": ["ε∞ is 19.04 and ε₀ is 41.1, and 1/ε∞ − 1/ε₀, as a mean over directions, is 0.0281. The longitudinal polar modes that screen most lie at about 58 meV.", "Electrons, at a point near k = (0.25, 0.02, 1): the conductivity mass is 1.1, and α uses ⟨√m⟩² = 1.2. Summed over the polar modes, α is 0.47, and with a mean phonon of 58 meV the length √(ħ/2mω) is 7.5 Å. The polaron is bound by 27.2 meV, and its mass is 1.2. By direction and band, the masses run from about 0.79 to 3.1 or more, so one mass stands for them only roughly. None of these numbers for the electrons counts as a value, since in r²SCAN another valley, or a flat stretch of the band, lies within 0.05 eV of their edge, and the model leaves that out.", "Holes, at the zone-boundary point k = (0, 0, 1): the conductivity mass is 1.2, and α uses ⟨√m⟩² = 1.6. Summed over the polar modes, α is 0.53, and with a mean phonon of 57 meV the length √(ħ/2mω) is 6.5 Å. The polaron is bound by 30.6 meV, and its mass is 1.4. With the band's anisotropy, the coupling is taken to add to the polaron's mass as α = 0.76 would in a round band. By direction and band, the masses run from about 0.76 to 12 or more, so one mass stands for them only roughly.", "With so narrow a calculated gap, ε∞ and a light band's mass can be far off, and the polarons' values with them.", "The remaining notes are on the crystal's structure and ground state.", "The crystal lies 29 meV per atom above another structure of this formula, one from our own calculations in space group P4/nmm."]}, "run_times": {"this_property": ["r²SCAN DFPT Γ-point phonons, permittivity and Born charges with their ground state (3 atoms, 800 k-points, 1,600-point k-mesh for the field's response in a reduced basis): 3.0 min on 4 vCPUs (Intel Xeon).", "r²SCAN single point with band energies, 7 runs (3 atoms, 800 k-points): from 3 s (bands at 1 k-point) to 6 s (bands at 197 k-points) on 4 vCPUs, summing to 26 s.", "Together these used 14 vCPU-minutes."]}}